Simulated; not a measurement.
{"formula": "Cd3O2S", "space_group": "Cc", "property": "point defect", "of": {"defect": "Li on Cd's site", "site": ["Cd", "4a", 0.0568, 0.3956, 0.0427]}, "method": {"name": "r²SCAN supercell at one k-point, searched from several starting structures in PBEsol, corrected for its size, and set against HSE06's band edges", "program": "VASP 6.6.1, with our DFT code for the band edges and the permittivity, and pydefect 0.10.1 for the correction", "known_error": "Twenty-four acceptors' levels were 0.26 eV from measured ones on average, and mostly too deep; formation energies were 0.5 eV off for Schottky and Frenkel pairs, nearly all in halides, and a like calculation of neutral oxygen vacancies was 0.8 eV off."}, "notes": ["Charges from +1 to −1 were calculated, in a supercell of 48 atoms whose images lie 9.9 Å apart. There, at one mean-value k-point, away from Γ, VASP relaxed twelve defect structures with PBEsol, and then, with r²SCAN, the best at each charge that the defect held. A relaxation stops, often at its first step in the second functional, once it is predicted to gain under 4 meV more in the first or 8 meV in the second, and that gain is counted. One that runs out of steps may have up to 50 meV left. The size correction (after Kumagai and Oba) uses a static permittivity of 10.9 to 11.1 by axis, from our DFT code's perturbation theory with r²SCAN. That functional gives this crystal a direct gap of only 0.42 eV, so the permittivity is a rough one, from a coarse k-mesh that avoids the points of high symmetry. Of three sites it is on the one that is lowest at a charge of −1, by 0.04 and 0.05 eV in PBEsol. Its other charges were started only there, and on another site its levels may differ.", "The remaining notes are on the crystal's structure and ground state.", "The gap of an oxide of Zn, Cd, In or tetravalent Sn in r²SCAN is often half the real one."], "caution": "Some of these results are doubtful; see the notes after them.", "values": {"host_band_gap_eV": 1.14, "stable_charges": [0, -1], "transition_levels": [{"charges": "0/-1", "above_valence_band_eV": 0.19, "below_conduction_band_eV": 0.95, "kind": "probably a shallow acceptor"}], "formation_energy_with_fermi_level_at_valence_band_top_eV": {"+1": 2.78, "0": 2.2, "-1": 2.38}, "formation_energy_with_fermi_level_in_mid_gap_eV": 1.81, "growth_for_these_energies": {"favours_the_defect": "most", "chemical_potentials_from_elements_at_0_K_eV": {"Li": -1.82, "Cd": -0.2}, "in_equilibrium_with": ["the phases into which the crystal would decompose, in its place", "solid CdO from the Materials Project", "solid CdS from the Materials Project", "solid Li₂CdO₂ from OQMD", "solid Li₂SO₄ from the Materials Project"]}, "unpaired_electrons": {"0": 1, "-1": 0}}, "structure": {"cell": {"a": 6.493, "b": 11.371, "c": 6.449, "beta": 108.76}, "sites": [["Cd", "4a", 0, 0.0804, 0], ["Cd", "4a", 0.0561, 0.2263, 0.5059], ["Cd", "4a", 0.0568, 0.3956, 0.0427], ["O", "4a", 0.4116, 0.2587, 0.6427], ["O", "4a", 0.4101, 0.4185, 0.1387], ["S", "4a", 0.4112, 0.0903, 0.1324]], "relaxed_in": "r²SCAN", "starting_structure": "a calculated one from the Alexandria database"}, "ground_state": {"method": "r²SCAN", "program": "our DFT code", "energy_above_hull_meV_per_atom": 88, "magnetic_order": "none"}, "notes_on_the_results": {"notes": ["Aligned by the mean electrostatic potential, HSE06's valence-band top lies 0.50 eV below r²SCAN's, and its conduction-band bottom 0.24 eV above r²SCAN's, whose gap is 0.41 eV with the supercell's settings. Unless it is said below, a deep level stays put while those edges move, so its depth changes by that edge's shift.", "At a charge of 0 the hole has a wide orbital made of the band's own states, so that hole's energy is counted from the valence-band top, and moves with it from r²SCAN to HSE06.", "At a charge of −1, it has 2 O at 1.95 Å and 2 S at 2.45 to 2.57 Å, where Cd had 2 O at 2.19 Å and 2 S at 2.51 to 2.55 Å, and lies 0.3 Å off the site. At a charge of 0, with one unpaired electron and 33% of the atoms' spin on two S, it has 2 O at 1.95 Å and 2 S at 2.50 to 2.56 Å, where Cd had 2 O at 2.19 Å and 2 S at 2.51 to 2.55 Å, and lies 0.3 Å off the site.", "At a charge of +1 it or the atoms near it can rearrange, but the best such structure that was found misses being stable by 0.58 eV where it comes nearest: it has 2 O at 1.88 Å and 2 S at 2.32 to 2.34 Å, where Cd had 2 O at 2.19 Å and 2 S at 2.51 to 2.55 Å, and 2 O atoms have moved 1.2 Å off their sites, and two O have formed a bond of 1.52 Å.", "These energies put the crystal 88 meV per atom above its competing phases of other formulas, so it is taken as level with them, which narrows the chemical potentials' range or fixes them.", "The following capture's numbers are only for information, and aren't settled, since a carrier has a wide orbital, which so small a cell confines. At a charge of 0 the defect can capture an electron from the conduction-band bottom, which frees 0.95 eV. The atoms then move, by 1.2 amu^½ Å in mass-weighted distance, and give 0.17 eV to phonons, so the emission peaks at 0.79 eV. Of that relaxation, 0.12 eV is the correction for the cell's size, mostly for the ions' polarisation beyond it. The motion and its forces are only those within the cell. They relax too little within the cell for the phonons' energy to be told from noise, but by a classical estimate the band is 0.22 eV wide at half its height at 300 K. As it came, that energy is 35 meV, for a Huang–Rhys factor of 4.7, which is only for information. The two states' parabolas cross 0.94 eV up, which is the classical barrier to capture without light. Any error in HSE06's gap passes into these energies.", "O₂ is taken as no richer than at 1000 K and 1 bar, and all else is at 0 K. No growth is in equilibrium with so unstable a crystal. Its own atoms' chemical potentials are on average 0.09 eV higher than those that are used, and one element's may be many times that, which would shift the formation energies, but not the levels.", "The level (0/−1) is probably shallow, since nearly all of its depth is the correction for the cell's size. Only the nearest neighbours are listed, so longer bonds may be left out."]}, "run_times": {"this_property": ["Our DFT code, r²SCAN single point (12 atoms, 36 k-points): 7 s on 4 vCPUs (AMD EPYC 9R45).", "Our DFT code, HSE06 single point (12 atoms, 80 k-points): 84 s on 16 vCPUs (Intel Xeon).", "Our DFT code, r²SCAN single point with band energies (12 atoms, 100 k-points, bands at 4 k-points): 21 s on 4 vCPUs (Intel Xeon 6975P-C).", "Our DFT code, r²SCAN DFPT permittivity and Born charges with their ground state (12 atoms, 36 k-points): 15 min on 4 vCPUs (Intel Xeon Platinum 8488C).", "Our DFT code, r²SCAN DFPT Γ-point phonons with their ground state (12 atoms, 36 k-points): 75 min on 4 vCPUs (Intel Xeon 6975P-C).", "pydefect, finite-size charge corrections, 13 runs: 2 to 3 s each on 4 vCPUs (Intel Xeon), summing to 27 s.", "Its runs, timed or not, include those on the perfect crystal, and any on an element, but not those behind its hull of competing phases."]}}